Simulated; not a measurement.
{"property": "binding energies and charge levels of a defect pair", "host": "silicon", "formula": "Si", "space_group": "Fd-3m", "defect": "P on a site of Si next to S on a site of Si", "symbol": "P_Si–S_Si", "method": "The defects' values and the gaps are calculated by DFT, and not measured. The main ones are the hybrid HSE06's, with r²SCAN's beside them where those were obtained. The program is the DFT code, a plane-wave PAW code, at 420 eV, with one mean-value k-point in each supercell. In every functional the cell is held at r²SCAN's lattice, and the host's sites and the distances between them are r²SCAN's. At each charge r²SCAN relaxed many starts in the small cell (sites, bonds made or broken, spins and random moves), and the best of those in the main cell. HSE06 then relaxed the best few at the charges that might be stable, with further starts where a carrier might settle on one atom. In the main cell the lowest states' energies add r²SCAN's change from that k-point to a 2×2×2 mesh. Charged cells have Kumagai and Oba's correction (Phys. Rev. B 89, 195205), by our own code, with the static permittivity. Band edges are the perfect crystal's in the same functional, a hybrid's from a coarse mesh plus r²SCAN's change to a fine one, and they aren't shifted to the measured gap. As a check of the size, r²SCAN's lowest structures were relaxed again in the large cell. There is no spin–orbit coupling, dispersion term or vibrational energy. Each run's spin is collinear and fixed. Open shells with no net spin were tried only on dangling bonds in a covalent crystal, or where some moments had turned over by themselves. Holes on separate anions were mostly tried only with parallel spins, so their net spin is undecided.", "known_error": "Against 60 measured levels of pairs, most of them in Si and none a deep one in an oxide, this method's HSE06 missed by 0.09 eV on average and by at most 0.42, so close levels or spins may be in the wrong order, and 14 of the 60 came out metastable or at or beyond a band's edge. Against 18 measured binding energies HSE06 missed by 0.21 eV on average and by at most 0.74, nearly always binding too strongly. Other functionals' values weren't checked against measurements. Levels in wide-gap oxides and nitrides are probably less sure, since they move with the share of exact exchange. The large cell moved about 95% of r²SCAN's levels and bindings by 0.09 eV or less, though it tends to move a layered host's further. Searching 61 defects again, with three times the random moves, found a lower state in HSE06 for 5 of them, by 0.2 to 0.5 eV, and at 7 of 183 stable charges.", "definitions": "The two parts are nearest neighbours of their kinds of site, and an interstitial lies beside its partner or on an atom beside it. A binding energy is the separate parts' energy less the pair's, so it's positive where they attract. At a fixed charge the parts share it in the cheapest way that their counted states allow, which may leave a hole (h⁺) or an electron (e⁻) to the crystal. At a given Fermi level each has its own stable charge, and electrons come and go at that level. A neutral defect is the lowest of its neutral state and its charged ones with their carriers given to the crystal, at the band's edge or self-trapped. Each charge has the lowest sites, shape and spin that were found for it, so a level may join states on unlike sites. Levels are thermodynamic. Stable charges, structures and unlabelled values are HSE06's. A level at or just beyond an edge is of a localised state, and may lie inside the real gap, above all where HSE06's is too narrow. Another functional's values are for the same charges, from its own valence band, and may lie outside its own gap. They're left out where no such state was obtained in it, or its lowest isn't counted. A state isn't counted if a carrier has over 30% of its weight spread on the far half of the atoms, so shallow, hydrogen-like levels are missing, and such a donor or acceptor shows as charged across the gap. Nor is one in which the host breaks down at an extreme charge, by joining its anions with more holes than the parts bring or by further atoms leaving their sites, though most that have a milder charge's shape do count, as do most pairs with v_O at +2. Such states weren't searched in full. A state's energy is its cell's less the perfect cell's, with its electrons exchanged at the valence band's top and no reservoir for its atoms. Its nearest atoms are in Å from its middle. An atom's moment is the spin in its share of the cell, which can be a neighbour's dangling bond's. A small v is a vacancy.", "notes_with_values_in_HSE06_unless_they_name_another_method": [], "band_gap_eV": {"HSE06": 1.14, "r2SCAN": 0.77}, "binding_energies": {"at_fixed_charge": [{"reaction": "P_Si(+1) + S_Si(0) → P_Si–S_Si(+1)", "binding_eV": {"HSE06": 1.23, "r2SCAN": 1.05, "r2SCAN_in_the_large_cell": 1.05}}, {"reaction": "P_Si(+1) + S_Si(0) + e⁻ → P_Si–S_Si(0)", "binding_eV": {"HSE06": 1.31}}], "by_fermi_level_in_HSE06": [{"fermi_level": "the valence band's top", "reaction": "P_Si(+1) + S_Si(+2) + 2 e⁻ → P_Si–S_Si(+1)", "binding_eV": {"HSE06": -0.21}}, {"fermi_level": "mid-gap", "reaction": "P_Si(+1) + S_Si(+1) + e⁻ → P_Si–S_Si(+1)", "binding_eV": {"HSE06": 0.89}}, {"fermi_level": "the conduction band's bottom", "reaction": "P_Si(+1) + S_Si(0) + e⁻ → P_Si–S_Si(0)", "binding_eV": {"HSE06": 1.31}}], "between_neutral_defects_in_HSE06": {"binding_eV": {"HSE06": 1.31}, "with_their_carriers_in_the_crystal": ["P_Si(+1)"]}}, "stable_charges_in_HSE06": [1, 0], "charge_transition_levels": [{"transition": "(+1/0)", "above_valence_band_eV": {"HSE06": 1.06, "r2SCAN": 0.72, "r2SCAN_in_the_large_cell": 0.7}, "below_conduction_band_in_HSE06_eV": 0.08}], "parts_alone": {"P_Si": {"stable_charges_in_HSE06": [1], "charge_transition_levels": []}, "S_Si": {"stable_charges_in_HSE06": [2, 1, 0], "charge_transition_levels": [{"transition": "(+2/+1)", "above_valence_band_eV": {"HSE06": 0.54, "r2SCAN": 0.22, "r2SCAN_in_the_large_cell": 0.22}, "below_conduction_band_in_HSE06_eV": 0.61}, {"transition": "(+1/0)", "above_valence_band_eV": {"HSE06": 0.91, "r2SCAN": 0.58, "r2SCAN_in_the_large_cell": 0.57}, "below_conduction_band_in_HSE06_eV": 0.24}]}}, "states": [{"method": "HSE06, with r²SCAN's change to the finer mesh in its energy", "charge": 1, "stable_for_fermi_levels_eV": [0.0, 1.06], "net_spin_μB": 0, "structure": "One P lies on a 4-fold site of Si, with 3 Si at 2.26 Å. One S lies 0.53 Å from a 4-fold site of Si, with 3 Si at 2.27 to 2.28 Å. Those two atoms are 3.09 Å apart.", "energy_eV": {"HSE06": -386.24}, "of_which_Kumagai_Oba_correction_eV": 0.104, "nearest_atoms": ["P -0.89 0.90 0.89", "S 0.89 -0.90 -0.89", "Si -2.17 2.17 -0.47", "Si 0.47 2.17 2.17", "Si -2.16 -0.47 2.16", "Si 2.03 -2.04 0.71", "Si -0.71 -2.04 -2.03", "Si 2.03 0.71 -2.03"]}, {"method": "HSE06, with r²SCAN's change to the finer mesh in its energy", "charge": 0, "stable_for_fermi_levels_eV": [1.06, 1.14], "net_spin_μB": 1, "structure": "One S lies 0.62 Å from a 4-fold site of Si, with 3 Si at 2.29 Å. One P lies on a 4-fold site of Si, with 3 Si at 2.26 to 2.27 Å. Those two atoms are 3.13 Å apart. No atom near it has a moment of 0.1 μB.", "energy_eV": {"HSE06": -385.176}, "of_which_Kumagai_Oba_correction_eV": 0, "nearest_atoms": ["S 0.91 0.90 -0.90", "P -0.91 -0.90 0.90", "Si -2.19 -2.20 -0.44", "Si -2.19 0.44 2.20", "Si 0.43 -2.20 2.19", "Si 2.00 -0.78 -2.00", "Si -0.78 2.00 -2.00", "Si 2.00 2.00 0.79"]}, {"method": "HSE06, with r²SCAN's change to the finer mesh in its energy", "charge": -1, "stable_for_fermi_levels_eV": null, "net_spin_μB": 0, "structure": "One S lies 0.63 Å from a 4-fold site of Si, with 3 Si at 2.30 to 2.31 Å. One P lies on a 4-fold site of Si, with 3 Si at 2.27 Å. Those two atoms are 3.14 Å apart.", "energy_eV": {"HSE06": -383.881}, "of_which_Kumagai_Oba_correction_eV": 0.07}], "search": {"charges_tried": [-3, -2, -1, 0, 1, 2, 3, 4, 5], "r2SCAN_relaxations_in_the_small_cell": 499, "r2SCAN_relaxations_in_the_main_cell": 13, "HSE06_relaxations": 5}, "host_crystal": {"lattice": "relaxed in r²SCAN", "primitive_cell_Å": ["0.0000 2.7221 -2.7221", "-2.7221 -2.7221 0.0000", "0.0000 2.7221 2.7221"], "atoms_Å": ["Si -2.0415 0.6805 -2.0416", "Si -0.6805 2.0416 2.0416"], "static_permittivity_in_r2SCAN_xx_yy_zz": [11.7, 11.7, 11.7], "supercells": {"small": {"atoms": 64, "nearest_image_Å": 10.9}, "main": {"atoms": 216, "nearest_image_Å": 16.3, "matrix": [[-3, -6, -3], [-3, 0, 3], [-3, 0, -3]], "k_point": [0.23, -0.23, -0.25]}, "large": {"atoms": 512, "nearest_image_Å": 21.8}}}, "run_times": ["search of many r²SCAN relaxations, four at a time, in the small cell, 13 runs (64 atoms): 606 to 2,035 s each on 16 vCPUs (AMD EPYC, Intel Xeon).", "r²SCAN relaxation, in the main cell, 14 runs: 70 to 282 s each on 8 vCPUs (AMD EPYC, Intel Xeon).", "HSE06 band edges, in the primitive cell (2 atoms): 7 s on 32 vCPUs (AMD EPYC).", "r²SCAN band edges, in the primitive cell, 2 runs (2 atoms): 6 to 14 s each on 32 vCPUs (AMD EPYC).", "HSE06 relaxation, in the main cell, 6 runs: 7 to 14 s each on one H100.", "r²SCAN single point, in the main cell on 2×2×2 k-points, 7 runs: 87 to 273 s each on 16 vCPUs (AMD EPYC, Intel Xeon).", "r²SCAN single point, in the main cell, 3 runs: 58 to 136 s each on 8 vCPUs (AMD EPYC).", "r²SCAN relaxation, in the large cell: 113 s on 32 vCPUs (AMD EPYC).", "r²SCAN relaxation, in the large cell, 3 runs: 8 to 15 s each on one H100."]}